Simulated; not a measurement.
{"formula": "TbTe3", "space_group": "Cmcm", "property": "surface energy and work function", "of": {"face": "(0 1 0)", "termination": "2 Te, with Tb at 2.50 Å beneath it as cut"}, "method": {"name": "r²SCAN+rVV10 on a slab", "program": "our DFT code", "known_error": "In our r²SCAN tests, work functions were 0.2 eV too low on average and up to 0.7 (37 faces of 16 crystals), and five elements' mean surface energies within 21% of measurement; compounds' are untested."}, "notes": ["The surface stress is rough: in our test on one face of a metal, it went from 0.8 to 1.9 N/m with the mesh and the thickness.", "Layers, chains or molecules can stay where the learned potential left them, with forces under the limit, so the outer atoms' moves are unsure.", "The cut breaks no bond between nearest neighbours.", "The slab is bare and stoichiometric. A learned potential (PET-OMat) chose its cut and starting positions, from which r²SCAN+rVV10 relaxed it. A reconstruction may have been missed, and no other thickness was tried.", "The values leave out spin–orbit coupling.", "The remaining notes are on the crystal's structure and ground state.", "Tb is calculated as trivalent, with its 4f electrons held in the core, so their moment and levels are left out. Its PAW file is pslibrary's, regenerated with an added f projector that was set by agreement with VASP.", "The ground state's values with spin–orbit coupling are our DFT code's without it, plus the changes that VASP finds in r²SCAN, since our DFT code can't add it with our PAW files that hold 4f electrons in the core."], "structure": {"cell": {"a": 4.275, "b": 25.722, "c": 4.359}, "sites": [["Tb", "4c", 0, 0.17, 0.25], ["Te", "4c", 0, 0.2942, 0.25], ["Te", "4c", 0, 0.5727, 0.25], ["Te", "4c", 0, 0.9271, 0.25]], "relaxed_in": "r²SCAN+rVV10", "starting_structure": "a calculated one from the Materials Project", "slab": {"atoms": 8, "thickness_A": 12.9, "surface_cell": {"a": 4.36, "b": 4.27, "gamma": 90.0}}}, "values": {"surface_energy_J_per_m2": 0.19, "cleavage_energy_meV_per_A2": 23.4, "work_function_eV": 4.98, "tensile_surface_stress_averaged_over_directions_N_per_m": 0.0, "outer_atoms_move_out_from_slab_middle_A": {"Te": 0.02}}, "ground_state": {"method": "r²SCAN+rVV10", "program": "our DFT code", "energy_above_hull_meV_per_atom": 0, "magnetic_order_without_4f_moments": "none"}, "run_times": {"this_property": ["The learned potential PET-OMat, first guess at the structure, which DFT may not use (8 atoms): 10 s on 4 vCPUs (AMD EPYC).", "The learned potential PET-OMat, screening and relaxations of candidate slabs (at most 112 atoms, 14 faces): 2.9 min on 16 vCPUs (AMD EPYC).", "Our DFT code, r²SCAN+rVV10 relaxation in a fixed cell (8 atoms, 81 k-points, cell with vacuum, 3 steps): 10 s on 16 vCPUs (AMD EPYC).", "Our DFT code, r²SCAN+rVV10 single point (8 atoms, 169 k-points, cell with vacuum): 33 s on 4 vCPUs (AMD EPYC).", "Our DFT code, r²SCAN+rVV10 single point (8 atoms, 1,014 k-points): 21 s on 16 vCPUs (AMD EPYC).", "Together these used 57 vCPU-minutes."]}}